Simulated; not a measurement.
{"formula": "RbDySnCl6", "space_group": "P312", "property": "refractive index and optical absorption", "method": {"name": "r²SCAN+rVV10 by independent particles, moved to HSE06's gap, without excitons, local fields, phonons or spin–orbit coupling", "program": "our DFT code", "known_error": "We have no test with 4f electrons held in the core, and in our tests on 54 other crystals with direct gaps over 1.2 eV, it missed the refractive index measured below the gap by 3% on average."}, "notes": ["The 4f electrons of Dy are held in the core, so every transition from or to them is missing, and the real crystal can absorb light below these onsets.", "The onsets rest on HSE06's gap, which is too narrow in such halides, and leave out excitons, which lower a real edge and so take back part of that error. In our tests on five, that gap lay from 1.5 eV under the measured edge of absorption to 0.3 above it.", "Coordinates of k are in the reciprocal axes of the conventional cell.", "The remaining notes are on the crystal's structure and ground state.", "Dy is calculated as trivalent, with its 4f electrons held in the core, so their moment and levels are left out. Its PAW file is pslibrary's, regenerated with an added f projector that was set by agreement with VASP.", "The gap in r²SCAN+rVV10 is usually too narrow, but the 4f levels that are left out, above all Pr's and Tb's, can really lie inside a wide gap, and make the real one narrower still.", "With spin–orbit coupling a gap in r²SCAN+rVV10 is usually too narrow, so it needn't be nearer the real one than the gap without.", "The ground state's values with spin–orbit coupling are our DFT code's without it, plus the changes that VASP finds in r²SCAN, since our DFT code can't add it with our PAW files that hold 4f electrons in the core."], "caution": "Some of these results are doubtful; see the notes after them.", "values": {"refractive_index_at_long_wavelengths": 1.78, "electronic_permittivity": 3.18, "refractive_index_at_589_nm": 1.83, "refractive_index_at_589_nm_by_polarisation": {"across c": 1.85, "along c": 1.79}, "birefringence_at_long_wavelengths": 0.055, "birefringence_at_589_nm": 0.064, "abbe_number": 23, "onset_of_direct_absorption_at_1_per_μm_eV": 4.84, "onset_above_band_gap_eV": 0.05, "onset_of_direct_absorption_at_10_per_μm_eV": 4.91, "direct_absorption_at_589_nm_per_μm": 0, "efficiency_of_an_ideal_solar_cell_0.5_μm_thick_by_direct_absorption_percent": 0.0}, "structure": {"cell": {"a": 7.211, "c": 6.633}, "sites": [["Rb", "1a", 0, 0, 0], ["Dy", "1d", "1/3", "2/3", 0.5], ["Sn", "1f", "2/3", "1/3", 0.5], ["Cl", "6l", 0.0202, 0.3833, 0.2711]], "relaxed_in": "r²SCAN+rVV10", "starting_structure": "a calculated one from the Alexandria database"}, "ground_state": {"method": "r²SCAN+rVV10", "program": "our DFT code", "energy_above_hull_meV_per_atom": 56, "magnetic_order_without_4f_moments": "none"}, "notes_on_the_results": {"notes": ["Every transition is moved up by 0.61 eV, which makes the least direct gap 4.84 eV, as in HSE06. The band gap in HSE06 is 4.79 eV, and without phonons nothing is absorbed between the two.", "The transition across r²SCAN+rVV10's least direct gap, at a point near k = (0.67, −0.33, 0.23), is allowed: its Kane energy 2|p|²/m is 2.28 eV, as a mean over polarisations (3.4 across c and 0.00 along c).", "The polarisations' onsets lie close together: their spread, from where one reaches 1 per μm to where all do, is 0.06 eV.", "Up to 12 eV, the mean ε₂, smoothed by 0.1 eV, has peaks of 8.1 at 5.2 eV, 6.1 at 7.5 eV and 2.9 at 11.1 eV.", "Spin–orbit coupling, which is left out, narrows the least direct gap by an estimated 0.24 eV, and may move the onsets by as much.", "The remaining notes are on the crystal's structure and ground state.", "The ground state's band edges weren't searched for again with spin–orbit coupling, so its gap with that may be too wide."]}, "run_times": {"this_property": ["Our DFT code, HSE06 single point with band energies (9 atoms, 3×3×3 k-mesh, bands at 5 k-points): 70 s on 16 vCPUs (Intel Xeon).", "Our DFT code, r²SCAN+rVV10 single point with independent-particle optics (9 atoms, 80 k-points, 95 bands, k·p interpolation between the k-points): 46 s on 4 vCPUs (Intel Xeon).", "Our DFT code, r²SCAN+rVV10 single point with independent-particle optics (9 atoms, 80 k-points, 1 k-point for the optics, 30 empty bands): 36 s on 4 vCPUs (Intel Xeon).", "Together these used 24 vCPU-minutes."]}}